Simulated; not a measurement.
{"formula": "Ag2ScInO4", "space_group": "P-3m1", "property": "point defect", "of": {"defect": "O vacancy", "site": ["O", "2d", "1/3", "2/3", 0.0805]}, "method": {"name": "r²SCAN supercell at one k-point, searched from several starting structures in PBEsol, corrected for its size, and set against HSE06's band edges", "program": "VASP 6.6.1, with our DFT code for the band edges and the permittivity, and pydefect 0.10.1 for the correction", "known_error": "Seven anion vacancies' levels were 0.6 eV from measured ones on average; formation energies were 0.5 eV off for Schottky and Frenkel pairs, nearly all in halides, and a like calculation of neutral oxygen vacancies was 0.8 eV off."}, "notes": ["The remaining notes are on the crystal's structure and ground state.", "r²SCAN puts Cu's and Ag's filled d levels too high, so such a compound's gap is typically 0.8 to 1.5 eV too narrow, and can close."], "caution": "Some of these results are doubtful; see the notes after them.", "structure": {"cell": {"a": 3.243, "c": 12.524}, "sites": [["Ag", "2d", "1/3", "2/3", 0.246], ["Sc", "1a", 0, 0, 0], ["In", "1b", 0, 0, 0.5], ["O", "2d", "1/3", "2/3", 0.0805], ["O", "2d", "1/3", "2/3", 0.4126]], "relaxed_in": "r²SCAN", "starting_structure": "a calculated one from the Open Quantum Materials Database"}, "values": {"host_band_gap_eV": 2.18, "stable_charges": [2, 1, 0], "further_charges_may_be_stable": true, "transition_levels": [{"charges": "+2/+1", "above_valence_band_eV": 0.93, "below_conduction_band_eV": 1.24}, {"charges": "+1/0", "above_valence_band_eV": 1.55, "below_conduction_band_eV": 0.62}], "formation_energy_with_fermi_level_at_valence_band_top_eV": {"+2": 1.54, "+1": 2.48, "0": 4.03}, "formation_energy_with_fermi_level_in_mid_gap_eV": 3.57, "growth_for_these_energies": {"chemical_potentials_from_elements_at_0_K_eV": {"O": -0.69}, "in_equilibrium_with": ["elemental Ag", "solid AgInO₂ from the Materials Project", "solid In₂O₃ from the Materials Project"]}, "unpaired_electrons": {"+2": 0, "+1": 1, "0": 0}, "capture_of_a_carrier": {"charge_before": 2, "captures": "electron", "zero_phonon_line_eV": 1.24, "relaxation_energy_eV": 0.41, "mean_phonon_energy_meV": 44, "huang_rhys_factor": 9.3, "classical_barrier_to_nonradiative_capture_eV": 0.43, "emission_peak_if_radiative_eV": 0.84, "emission_width_at_300_K_eV": 0.38}}, "ground_state": {"method": "r²SCAN", "program": "our DFT code", "energy_above_hull_meV_per_atom": 3, "magnetic_order": "none"}, "notes_on_the_results": {"notes": ["Charges from +2 to 0 were calculated, in a supercell of 72 atoms whose images lie 9.7 Å apart. There, at one mean-value k-point, away from Γ, VASP relaxed seven defect structures with PBEsol, and then, with r²SCAN, the best at each charge that the defect held. A relaxation stops, often at its first step in the second functional, once it is predicted to gain under 4 meV more in the first or 8 meV in the second, and that gain is counted. One that runs out of steps may have up to 50 meV left. The size correction (after Kumagai and Oba) uses a static permittivity of 7.9 to 11.8 by axis. Of two sites it is on the one that is lowest at a charge of +2, by 0.29 eV in PBEsol. Its other charges were started only there, and on another site its levels may differ.", "Aligned by the mean electrostatic potential, HSE06's valence-band top lies 0.64 eV below r²SCAN's, and its conduction-band bottom 0.29 eV above r²SCAN's, whose gap is 1.26 eV with the supercell's settings. Unless it is said below, a deep level stays put while those edges move, so its depth changes by that edge's shift.", "At a charge of +2, its nearest Ag (at first 2.07 Å away) moves about 0.05 Å inwards, and its 3 nearest Sc (at first 2.13 Å away) move about 0.25 Å outwards. At a charge of +1, with one unpaired electron, its nearest Ag (at first 2.07 Å away) moves about 0.2 Å inwards, and its 3 nearest Sc (at first 2.13 Å away) move about 0.15 Å outwards. At a charge of 0, its nearest Ag (at first 2.07 Å away) moves about 0.4 Å inwards, and its 3 nearest Sc (at first 2.13 Å away) move about 0.05 Å outwards.", "By these energies the crystal can't form from O₂ at 1000 K and 1 bar (−1.10 eV for O), so, of the growths that its competing phases allow, the one that needs the least of that gas is taken, whether or not it is the best. These energies put the crystal 3 meV per atom above its competing phases of other formulas, which is within the functional's error, so it is taken as level with them, which narrows the chemical potentials' range or fixes them.", "At a charge of +2 the defect can capture an electron from the conduction-band bottom, which frees 1.24 eV. The atoms then move, by 2.8 amu^½ Å in mass-weighted distance, and give 0.41 eV to phonons, so the emission peaks at 0.84 eV. Of that relaxation, 0.17 eV is the correction for the cell's size, mostly for the ions' polarisation beyond it. The motion and its forces are only those within the cell. By the forces that set off that motion, the phonons' mean energy is 44 meV, and so the Huang–Rhys factor is 9.3. That makes the band 0.32 eV wide at half its height in the cold, and 0.38 eV at 300 K. The two states' parabolas cross 0.43 eV up, which is the classical barrier to capture without light. Any error in HSE06's gap passes into these energies. Stiff modes rule the phonons' mean energy, so the Huang–Rhys factor is a lower bound. In our tests in GaN, this method's emission peaks were 0.15 to 0.9 eV too low.", "No run was made at a negative charge, since the search stops where PBEsol shows no level of the defect's own for more electrons, so such a state isn't ruled out."]}, "run_times": {"this_property": ["Our DFT code, r²SCAN single point (8 atoms, 98 k-points): 7 s on 4 vCPUs (Intel Xeon).", "Our DFT code, HSE06 single point with band energies (8 atoms, 225 k-points, bands at 2 k-points): 63 s on 16 vCPUs (AMD EPYC).", "Our DFT code, r²SCAN single point with band energies (8 atoms, 225 k-points, bands at 4 k-points): 7 s on 4 vCPUs (Intel Xeon).", "Our DFT code, r²SCAN DFPT Γ-point phonons, permittivity and Born charges with their ground state (8 atoms, 225 k-points, further k-points of its own for the field's response): 25 s on 16 vCPUs (AMD EPYC).", "pydefect, finite-size charge corrections, 9 runs: 2 to 4 s each on 4 vCPUs (AMD EPYC), summing to 29 s.", "Its runs, timed or not, include those on the perfect crystal, and any on an element, but not those behind its hull of competing phases."]}}